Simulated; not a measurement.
{"formula": "Sr2Au3Ga2", "space_group": "Cmcm", "property": "orbital make-up of the electronic states", "method": {"name": "r²SCAN, with Löwdin's projections of the states", "program": "our DFT code", "known_error": "In our tests on 61 crystals, our DFT code and VASP agreed within 0.05 eV on a centre and 1 point on a share nine times in ten, but another choice of orbitals often changes a share by 10 to 60% of itself, and typically moves a centre by 0.1 eV, or by 0.3 for an early metal's d and 0.7 for a metal's p."}, "notes": ["Our DFT code projects the states on free atoms' orbitals, made orthogonal by Löwdin's method, and our own script averages over energy, so counts and shares are approximate.", "A shell's centre is the mean energy of the middle 80% of its filled states, over all its element's atoms, and its marks are the means around their 10% and 90% points. Its count includes its share of the bonds, so a formally empty shell has one too.", "Energies are from the Fermi level, and states are counted down to −12 eV, or −17 for Ga 4s and Ga 4p. A shell may have gaps between its marks, so its centre is a mean and needn't be a level. Weight in a distant band can pull a mark far out, and the centre too.", "Densities of states are of both spins, and are converged to about 5%, except beside narrow peaks and in dips. Those at the Fermi level are averaged over about 0.1 eV, so beside a steep edge they take in its tail.", "The rest of the states lies in shells that aren't named, such as most elements' outer s, or in no orbital, as between the atoms. Most metals' empty p shells aren't projected on, so their neighbours' counts and shares take in part of that weight.", "The empty d shell of Sr is projected on for the shares, and not for the counts.", "The d shell of Sr is wide enough to take in part of the neighbours' states, so its weight at the Fermi level can be too high.", "These states are calculated without spin–orbit coupling, which would split Au 5d."], "values": {"filled_shells": {"Au 5d": {"electrons_per_atom": 9.7, "centre_eV": -4.92, "lower_mark_eV": -5.8, "upper_mark_eV": -3.8}, "Ga 4s": {"electrons_per_atom": 1.4, "centre_eV": -6.15, "lower_mark_eV": -8.9, "upper_mark_eV": -1.5}, "Ga 4p": {"electrons_per_atom": 2.5, "centre_eV": -3.01, "lower_mark_eV": -6.8, "upper_mark_eV": -0.4}}, "states_at_the_fermi_level_per_eV_per_atom": 0.37, "mean_states_per_eV_per_atom_in_ranges_from_the_fermi_level": {"−1.5 to 0 eV": 0.35, "−0.3 to 0 eV": 0.41, "0 to 0.3 eV": 0.38, "0 to 1.5 eV": 0.45}, "shares_at_the_fermi_level_percent": {"Ga 4p": 33, "Sr 4d": 31, "Au 5d": 7, "Ga 4s": 5, "the rest": 25}, "states_at_the_fermi_level_per_eV_per_atom_of_its_element": {"Sr 4d": 0.41, "Au 5d": 0.057, "Ga 4s": 0.059, "Ga 4p": 0.43}}, "structure": {"cell": {"a": 4.379, "b": 19.802, "c": 7.514}, "sites": [["Sr", "4c", 0, 0.0544, 0.25], ["Sr", "4c", 0, 0.844, 0.25], ["Au", "4c", 0, 0.221, 0.25], ["Au", "8f", 0, 0.4344, 0.0568], ["Ga", "8f", 0, 0.3076, 0.5616]], "relaxed_in": "r²SCAN", "starting_structure": "a calculated one from the Alexandria database"}, "ground_state": {"method": "r²SCAN", "program": "our DFT code", "energy_above_hull_meV_per_atom": 12, "magnetic_order": "none"}, "notes_on_the_results": {"notes": ["Within 1.5 eV of the Fermi level the density of states, per eV and atom and averaged over about 0.1 eV, is highest (0.54) at +1.15 eV. Within 1.5 eV of the Fermi level it is lowest (0.31) at the lower end of that range."]}, "run_times": {"this_property": ["Our DFT code, r²SCAN single point with density of states, 2 runs (14 atoms, 320 k-points, 2,025-point k-mesh for the density of states): 78 to 95 s each on 16 vCPUs (AMD EPYC).", "Of these, the runs added for the analysis of the shells (methods run: r²SCAN) used 25 vCPU-minutes.", "Of these, the runs added for the analysis of the Fermi level (methods run: r²SCAN) used 21 vCPU-minutes.", "A calculation may also rest on runs that weren't added for it."]}}